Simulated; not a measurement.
{"formula": "BiInSe3", "space_group": "R3m", "property": "lattice thermal conductivity", "of": {"temperature_K": 300}, "method": {"name": "the phonons' Boltzmann equation with three-phonon, four-phonon and isotope scattering, and wave-like tunnelling between branches, on forces from r²SCAN+rVV10", "program": "The DFT code, phono3py 4.13 and FourPhonon 1.3, with our own scripts for the force constants", "known_error": "In our test of r²SCAN+rVV10 near 300 K on 14 crystals of layers or chains, and none of molecules, it was typically a factor of 1.4 from the measured value, and mostly too high."}, "notes": ["The crystal is taken as perfectly ordered, and any mixing of its elements on one kind of site, as in a solid solution, would usually lower the conductivity, and greatly if their masses differ widely.", "The conductivity is a mean over directions, for the perfect lattice as it is at 0 K, whether or not that survives to this temperature.", "The force constants were fitted to the forces in 166 randomly displaced supercells, with Born charges found by perturbation theory with r²SCAN.", "Across weak bonds the value is the least sure: in three layered crystals, other random supercells moved it by 11 to 24%, and the ratio of the best direction to the worst by up to 37%.", "The strongest bonds set the cubic forces' share, which says little of a loosely held atom.", "The carriers' medians are weighted by the heat that each mode carries, and that of the free path needn't be the product of the other two. These medians follow whichever modes still carry the heat, so more scattering can raise them.", "The carriers' speed along a direction is only its part that way, and the figures that name no direction are of the mean.", "Branches are counted from the lowest at each wavevector.", "The phonons' mesh has 2,601 wavevectors, and a listed mode's share of the heat is that of all its equivalent wavevectors together. The modes nearest Γ also stand for the longer waves that the mesh misses, so their shares, and those of the lowest frequencies, depend on the mesh.", "Tunnelling between branches is in the conductivity, and is left out of the shares of the heat and of the medians.", "The grains' walls are taken to scatter every phonon. The values by axis within one grain have the bulk crystal's tunnelling.", "An element's sites are numbered in the order in which the structure lists them.", "Wavevectors q are in the reciprocal axes of the conventional cell.", "The vibrations are calculated without spin–orbit coupling, which can shift them with such heavy atoms.", "The remaining notes are on the crystal's structure and ground state.", "The ground state's two gaps alone don't show whether spin–orbit coupling has inverted the bands.", "Without spin–orbit coupling, the gap in r²SCAN+rVV10 of a compound of Pb, Bi or Po can be far wider than the real one, as it is in PbTe and Bi₂Te₃.", "With spin–orbit coupling a gap in r²SCAN+rVV10 is usually too narrow, unless the bands are inverted, so it needn't be nearer the real one than the gap without."], "caution": "Some of these results are doubtful; see the notes after them.", "structure": {"cell": {"a": 4.046, "c": 28.743}, "sites": [["Bi", "3a", 0, 0, 0], ["In", "3a", 0, 0, 0.2021], ["Se", "3a", 0, 0, 0.3886], ["Se", "3a", 0, 0, 0.5968], ["Se", "3a", 0, 0, 0.8232]], "relaxed_in": "r²SCAN+rVV10", "starting_structure": "a calculated one from the Materials Project"}, "values": {"conductivity_W_per_m_K": 0.97, "conductivity_by_axis_W_per_m_K": {"a": 1.2, "b": 1.2, "c": 0.47}, "isotopically_pure_conductivity_W_per_m_K": 0.98, "conductivity_in_100_nm_grains_W_per_m_K": 0.79, "conductivity_by_axis_within_one_100_nm_grain_W_per_m_K": {"a": 1.0, "b": 1.0, "c": 0.27}, "frequency_below_which_heat_is_carried_in_100_nm_grains_cm-1": {"50%": 37, "90%": 104}, "percent_of_heat_by_the_lowest_three_branches_in_100_nm_grains": 72, "lattice_thermal_diffusivity_mm2_per_s": 0.66, "isochoric_heat_capacity_MJ_per_m3_K": 1.48, "heat_carriers": {"median_free_path_nm": 13, "median_speed_km_per_s": 1.5, "median_lifetime_ps": 7.6, "percent_of_heat_capacity_that_carries_half_the_heat": 1.3}, "heat_carriers_along_the_best_direction": {"median_speed_km_per_s": 1.2, "median_lifetime_ps": 6.2, "percent_of_heat_capacity_that_carries_half_the_heat": 1.1}, "heat_carriers_along_the_worst_direction": {"median_speed_km_per_s": 1.2, "median_lifetime_ps": 40, "percent_of_heat_capacity_that_carries_half_the_heat": 0.05}, "frequency_below_which_heat_is_carried_cm-1": {"50%": 30, "90%": 93}, "percent_of_heat_by_frequency_cm-1": {"0 to 20": 29, "20 to 40": 38, "40 to 60": 16, "60 to 80": 5, "80 to 100": 3, "100 to 120": 3, "120 to 140": 1, "over 140": 4}, "percent_of_heat_by_branch": {"1": 26, "2": 22, "3": 30, "4": 5, "5": 4, "6": 2, "7 to 15": 11}, "modes_that_carry_the_most_heat": [{"branch": 3, "at": "q = (0, 0, 1/3)", "equivalent_wavevectors": 2, "frequency_cm-1": 9, "speed_km_per_s": 2.2, "lifetime_ps": 280, "percent_of_heat": 5.0}, {"branch": 3, "at": "q = (1/17, 0, 1/3)", "equivalent_wavevectors": 6, "frequency_cm-1": 20, "speed_km_per_s": 3.1, "lifetime_ps": 29, "percent_of_heat": 3.9}, {"branch": 3, "at": "q = (1/17, 0, 0)", "equivalent_wavevectors": 6, "frequency_cm-1": 20, "speed_km_per_s": 3.4, "lifetime_ps": 18, "percent_of_heat": 3.5}, {"branch": 1, "at": "q = (0, 1/17, 1/3)", "equivalent_wavevectors": 6, "frequency_cm-1": 9, "speed_km_per_s": 1.4, "lifetime_ps": 80, "percent_of_heat": 2.2}, {"branch": 1, "at": "q = (1/17, 0, 0)", "equivalent_wavevectors": 6, "frequency_cm-1": 7, "speed_km_per_s": 1.4, "lifetime_ps": 60, "percent_of_heat": 2.1}, {"branch": 3, "at": "q = (1/17, 0, 2/3)", "equivalent_wavevectors": 6, "frequency_cm-1": 23, "speed_km_per_s": 2.5, "lifetime_ps": 27, "percent_of_heat": 1.8}, {"branch": 3, "at": "q = (0, 1/17, 1/3)", "equivalent_wavevectors": 6, "frequency_cm-1": 21, "speed_km_per_s": 3.2, "lifetime_ps": 11, "percent_of_heat": 1.6}, {"branch": 1, "at": "q = (1/17, 0, 1/3)", "equivalent_wavevectors": 6, "frequency_cm-1": 10, "speed_km_per_s": 1.5, "lifetime_ps": 40, "percent_of_heat": 1.2}], "heat_capacity_weighted_anharmonic_linewidth_percent_of_frequency": 5.0, "cubic_forces_at_classical_thermal_displacements_percent_of_harmonic": 19, "four_phonon_percent_of_heat_carrying_phonons_scattering": 11, "tunnelling_percent_of_conductivity": 13}, "ground_state": {"method": "r²SCAN+rVV10", "program": "dft", "energy_above_hull_meV_per_atom": 4, "magnetic_order": "none"}, "notes_on_the_results": {"notes": ["The conductivity would be 12% higher without four-phonon scattering, and 1% lower in the relaxation-time approximation.", "Our own correction for the longest sound waves, which phono3py's mesh samples poorly, gives 8% of the conductivity.", "Tunnelling isn't calculated again for the mean values without four-phonon scattering, with one isotope of each element and in grains, but is held at 0.13 W/(m K).", "By the fitted force constants, the lowest optical mode at Γ is 40 cm⁻¹, moving the atoms mostly perpendicular to c, with 37% of its kinetic energy on In, 33% on Se (24% on Se3) and 30% on Bi; and the lowest mode of the waves that double the cell, at q = (0, 0, 3/2), is 17 cm⁻¹, moving the atoms mostly perpendicular to c, with 46% of its kinetic energy on Bi, 37% on Se (15% on Se1 and 13% on Se2) and 17% on In. Under 40 cm⁻¹ the fit can be off by tens of cm⁻¹, and can hide a weak instability.", "At 300 K its phonons are strongly damped. Heat then also shifts their frequencies, which is left out, and can change the value by a third or more.", "A separate calculation of its harmonic spectrum, by frozen waves, found no imaginary mode at its own wavevectors."]}, "run_times": {"this_property": ["Drawing of randomly displaced supercells: 1 s on 4 vCPUs (Intel Xeon).", "r²SCAN+rVV10 single point, 88 runs: from 7 s (30 atoms, 2×2×2 k-mesh) to 29 s (30 atoms, 36 k-points) on 16 vCPUs (AMD EPYC), summing to 17 min.", "r²SCAN+rVV10 single point, 82 runs: from 11 s (20 atoms, 2×2×2 k-mesh) to 29 s (20 atoms, 16 k-points) on 4 vCPUs (AMD EPYC), summing to 26 min.", "r²SCAN DFPT permittivity and Born charges with their ground state (5 atoms, 200 k-points, further k-points of its own for the field's response): 19 s on 16 vCPUs (AMD EPYC).", "phono3py and FourPhonon, phonon Boltzmann transport with three-phonon scattering and randomly sampled four-phonon processes, after a fit of force constants to given forces (5 atoms, 2,601 three-phonon q-points): 3.8 min on 16 vCPUs (Intel Xeon).", "Together these used 7.5 vCPU-hours."]}}